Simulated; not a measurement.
{"molecule": "GeClBr3", "what": "The cross section and rate for the ionisation of tribromochlorogermane by electrons, with its polarisability, in the gas", "formula": "Br3ClGe", "about": "Each species is calculated as one molecule in vacuum, in its lowest form found. Molecules are chosen to fill series, and some have never been made.", "series": ["The ions of MClBr3, in the gas", "The ions of GeBr3X, in the gas", "The ions of GeClX3, in the gas", "The ions of GeCl₄₋ₙBrₙ, in the gas", "The ions of GeClBrₙ, in the gas"], "method": {"structure": "The lowest form found of the neutral, a singlet, from starts that the learned potential OrbMol-v2 proposed. It was relaxed in ωB97X-D3(BJ), in PySCF.", "cross_section": "The binary-encounter-Bethe (BEB) model of Kim and Rudd (Phys. Rev. A 50, 3954), a formula with no fitted constant, on the binding and kinetic energies of Hartree–Fock orbitals from PySCF 2.15.1. Those are in def2-TZVP. The level with the largest share (94%) of the orbital that ωB97X-D3(BJ)'s ion lacks is moved to ωB97M-V's vertical ionisation energy, as is any that lies above that, and the others keep Hartree–Fock's energies, which are often too deep. The rates depend strongly on those levels, so they're rougher than the peak. It's the total over all the ions that a collision gives, but leaves out excitation followed by autoionisation. Orbitals of like energies are listed together. Atoms beyond Ne have that basis uncontracted, and SBKJC core potentials, after Huo and Kim (Chem. Phys. Lett. 319, 576). Ionisation from those cores is left out.", "on_G₀W₀'s_levels": "The same sum, on ωB97X-D3(BJ)'s orbitals in that basis, with their binding energies from PySCF's G₀W₀ (density-fitted, by analytic continuation), and with no level moved. Each estimates a band of the photoelectron spectrum, without spin–orbit coupling, though beyond about 20 eV a real band often breaks up into satellites. Levels that DFT puts deeper than 40 eV only keep DFT's energies, and are marked so. A level's make-up is Löwdin's, in the free atoms' orbitals.", "dipole_and_polarisability": "ωB97M-V without its VV10 term, in PySCF, with all electrons in x2c-TZVPPall and diffuse functions. The polarisability is the electronic part alone, from the dipole in small static fields."}, "checks_against_measurements": ["On 13 measured peak cross sections of main-group molecules (etchants, CO2 and halides of Si, Ga, Ge and Sn), BEB on Hartree–Fock's levels is off by a mean of 1.54 Å² (20.6%), and it misses the limits that were set beforehand (20% in values, 50% in their differences, and 85% of those with the right sign). Its mean signed error is -9.8%, and its largest is 3.71 Å². Its differences between related molecules are 38% off, and 10 of the 11 that are clearly not zero have the right sign. On those 13, BEB on G₀W₀'s levels is off by 22.7%, and misses the limits too. On 7 more (alcohols, oxides of nitrogen and C2H2), which are too few to judge, the two are off by 12.5% and 20.6%, or 16.1% and 19.5% with a rough value for SiMe4.", "The rates, and the cross sections away from the peak, aren't checked.", "On 240 measured photoelectron bands up to 20 eV, of 50 small closed-shell molecules with no metal (matched in order), G₀W₀ is off by a mean of 0.24 eV (1.6%) and at most 1.0 eV, which passes the limit of 3% that was set beforehand. On 58 measured first bands of closed shells, many with heavy atoms, G₀W₀ is off by a mean of 0.15 eV (1.3%) and at most 0.5 eV, which passes the limit of 3% that was set beforehand. Radicals' aren't checked.", "On 16 measured polarisabilities (of hydrides, halides, three metallocenes and OsO4), ωB97M-V is off by a mean of 0.31 Å³ (3.6%), which passes the limit of 6% that was set beforehand, as do its trends. It had no case like this one, so this counts as unchecked."], "vertical_ionisation_energy_eV": {"ωB97M-V": 10.96, "PBE0-D3(BJ)": 10.5, "r²SCAN-D4": 10.27, "B2GP-PLYP-D3(BJ)": 10.86, "CCSD(T)": 10.94}, "Hartree–Fock_orbitals_[binding_eV,kinetic_eV,electrons]": [[11.7, 19.3, 2, "moved to the ionisation energy"], [11.9, 19.3, 4], [12.4, 18.9, 6], [13.2, 20.8, 4], [14.9, 17.2, 4], [15.2, 19.1, 2], [19.5, 15.0, 2], [28.7, 13.4, 4], [29.3, 13.0, 2], [30.8, 12.4, 2]], "BEB_cross_section_Å²": {"12 eV": 0.168, "15 eV": 2.38, "20 eV": 6.85, "30 eV": 12.3, "50 eV": 16.3, "70 eV": 16.7, "100 eV": 15.8, "200 eV": 11.9, "500 eV": 6.7, "1000 eV": 3.99}, "its_peak": {"eV": 65, "Å²": 16.8}, "BEB_rate_coefficient_for_Maxwellian_electrons_m³_per_s": {"kT = 2 eV": {"value": 3.1e-16, "with_the_methods'_highest_and_lowest_ionisation_energies": [3.1e-16, 3.6e-16]}, "kT = 3 eV": {"value": 3.1e-15, "with_the_methods'_highest_and_lowest_ionisation_energies": [3.1e-15, 3.4e-15]}, "kT = 5 eV": {"value": 2.3e-14, "with_the_methods'_highest_and_lowest_ionisation_energies": [2.3e-14, 2.4e-14]}, "kT = 10 eV": {"value": 1.2e-13, "with_the_methods'_highest_and_lowest_ionisation_energies": [1.2e-13, 1.3e-13]}}, "on_G₀W₀'s_levels": {"G₀W₀_levels_[binding_eV,kinetic_eV,electrons,make-up]": [[11.2, 19.7, 6, "94% Br 4p"], [11.7, 19.2, 6, "86% Br 4p"], [12.4, 20.8, 4, "59% Cl 3p, 40% Br 4p"], [14.0, 16.8, 4, "55% Br 4p, 22% Ge 4p"], [14.3, 19.1, 2, "46% Cl 3p, 29% Br 4p"], [18.1, 15.1, 2, "31% Ge 4s, 30% Br 4p"], [24.8, 13.8, 6, "73% Br 4s"], [26.2, 11.5, 2, "42% Cl 3s, 32% Br 4s"]], "BEB_cross_section_Å²": {"12 eV": 0.415, "15 eV": 3.35, "20 eV": 8.26, "30 eV": 14.3, "50 eV": 18.3, "70 eV": 18.6, "100 eV": 17.4, "200 eV": 13.0, "500 eV": 7.26, "1000 eV": 4.31}, "its_peak": {"eV": 62, "Å²": 18.7}, "BEB_rate_coefficient_for_Maxwellian_electrons_m³_per_s": {"kT = 2 eV": 4.4e-16, "kT = 3 eV": 4.1e-15, "kT = 5 eV": 2.8e-14, "kT = 10 eV": 1.4e-13}, "agreement": "Its first level, at 11.07 eV, is within 1% of ωB97M-V's vertical ionisation energy without its spin–orbit shift. Its peak is 12% above that on Hartree–Fock's levels, and its rate at kT = 3 eV is 31% above theirs."}, "in_ωB97M-V": {"dipole_moment_D": 0.33, "mean_polarisability_Å³": 16.1}, "atoms_in_ωB97X-D3(BJ)_Å": "Ge 0.000 0.000 0.000; Cl 0.508 -2.051 0.112; Br 0.094 0.665 -2.158; Br 1.467 1.191 1.240; Br -2.093 0.296 0.801", "run_times": ["ωB97X-D3(BJ) relaxations of a neutral species, with its vibrations, and its single points in four functionals and with spin–orbit coupling, and its ions at that structure, its Hartree–Fock orbitals and its dipole in small fields, in PySCF (5 atoms): 779 s on 8 vCPUs (AMD EPYC).", "ωB97X-D3(BJ) single points of a neutral and its cation, with the neutral's Hartree–Fock orbitals and G0W0 levels, in PySCF (5 atoms): 277 s on 4 vCPUs (Intel Xeon)."]}